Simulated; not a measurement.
{"formula": "Ba3Mn2S6", "space_group": "I4/mmm", "property": "band gap", "method": {"name": "HSE06, without phonons or spin–orbit coupling", "program": "dft", "known_error": "In our tests HSE06 left no gap in two magnets that are measured to have one of about 1 eV or more."}, "notes": ["The calculation keeps the crystal's symmetry, so it could miss a gap that needs orbitals or charges to order, or atoms to pair.", "The remaining notes are on the crystal's structure and ground state.", "Without a U, r²SCAN+rVV10 can turn an insulating sulfide or selenide with moments into a metal, as r²SCAN did GaV₄S₈ in our tests, though most such metals had no gap in HSE06 either.", "r²SCAN+rVV10 can give a metal moments that are too large, or that the real one lacks, and can choose the wrong order."], "caution": "The crystal's structure or ground state is in some doubt; see the notes after the results.", "values": {"band_gap_eV": 0.0}, "structure": {"cell": {"a": 4.688, "c": 25.174}, "sites": [["Ba", "2a", 0, 0, 0], ["Ba", "4e", 0, 0, 0.1776], ["Mn", "4e", 0, 0, 0.3942], ["S", "4e", 0, 0, 0.3023], ["S", "8g", 0, 0.5, 0.0848]], "relaxed_in": "r²SCAN+rVV10", "starting_structure": "a calculated one from the Alexandria database"}, "ground_state": {"method": "r²SCAN+rVV10", "program": "dft", "energy_above_hull_meV_per_atom": 34, "band_gap_eV": 0.0, "magnetic_order": "antiferromagnetic", "kind_of_order_is_decided_in_this_method": false}, "notes_on_the_results": {"notes": ["The remaining notes are on the crystal's structure and ground state.", "The magnetic order is undecided, since the lowest states are too close to rank with confidence."]}, "run_times": {"this_property": ["HSE06 single point with band energies, 2 runs (22 atoms, 36 k-points, bands at 8 k-points, spin-polarised): 11 to 12 min each on 32 vCPUs (AMD EPYC).", "PBEsol+U single point, 2 runs (22 atoms, 9 k-points, spin-polarised): 13 to 17 s each on 4 vCPUs (AMD EPYC).", "PBEsol+U search for the lowest filling of the orbitals (22 atoms, 9 k-points, spin-polarised, light settings): 23 s on 4 vCPUs (AMD EPYC).", "Together these used 12 vCPU-hours."]}}